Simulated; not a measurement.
{"formula": "Rb3Y3PaSe8", "space_group": "R-3m", "property": "magnetic ground state among collinear orders", "method": {"name": "r²SCAN+rVV10", "program": "dft", "known_error": "On compounds of Ce, Yb and the actinides in our tests, it told rightly whether a magnet has a net moment or is an antiferromagnet in 29 of 41, and gave moments to 30 of 43 that have no magnetic order. Its competing phases and elements may have used any of our builds. Put on one zero, their energies agreed within 0.13 meV per atom in nine of ten, but about one magnetic run in fifty ended in another state."}, "notes": ["The moments are spins alone, and a site's is that within a sphere whose radius is about 0.4 of its atom's shortest bond.", "The values with spin–orbit coupling rest on a further run, with no atom moved and the spins started along c. All the others leave it out.", "Few compounds of Pa have been made, so a missing competing phase is likelier than usual.", "A partly filled 5f shell has several states in r²SCAN, and a calculation can end in one that is up to 0.1 eV per atom above the lowest, with another gap and another ranking of the magnetic orders.", "The moments on protactinium are the spins alone, without the orbital moment, which opposes the spin and is usually as large or larger. The real moments on protactinium, and their order, may be quite different, or they may vanish.", "r²SCAN puts the filled 5f levels of protactinium too high and the empty ones too low, so the real gap may be much wider than r²SCAN's.", "With spin–orbit coupling a gap in r²SCAN+rVV10 is usually too narrow, so it needn't be nearer the real one than the gap without.", "The nearest spins form triangles, whose three spins can't all be opposed. So a non-collinear order, which this search leaves out, may be lower."], "caution": "Some of these results are doubtful; see the notes after them.", "values": {"magnetic_order": "antiferromagnetic", "kind_of_order_is_decided_in_this_method": false, "net_moment_μB_per_formula_unit": 0.0, "site_moments_μB": {"Pa": [0.97, -0.97]}, "with_spin_orbit": {"sizes_of_spin_moments_μB": {"Pa": 0.88}}, "without_it_on_the_same_k_points": {"sizes_of_spin_moments_μB": {"Pa": 0.97}}, "list_of_orders": [{"order": "the ground state's order (spins opposed in 2/3 of the Pa–Pa pairs at 8.35 Å and 2/3 at 9.34 Å)", "energy_meV_per_magnetic_atom": -0.6}, {"order": "spins opposed in 2/3 of the Pa–Pa pairs at 8.35 Å and 1/3 at 9.34 Å", "energy_meV_per_magnetic_atom": -0.6}, {"order": "spins opposed in none of the Pa–Pa pairs at 8.35 Å and all at 9.34 Å", "energy_meV_per_magnetic_atom": 0.0}, {"order": "parallel spins", "energy_meV_per_magnetic_atom": 0}]}, "structure": {"cell": {"a": 8.353, "c": 23.996}, "sites": [["Rb", "9d", 0.5, 0, 0.5], ["Y", "9e", 0.5, 0, 0], ["Pa", "3a", 0, 0, 0], ["Se", "6c", 0, 0, 0.268], ["Se", "18h", 0.1667, 0.8333, 0.0653]], "relaxed_in": "r²SCAN+rVV10", "starting_structure": "a calculated one from the Alexandria database"}, "ground_state": {"method": "r²SCAN+rVV10", "program": "dft", "energy_above_hull_meV_per_atom": 4}, "notes_on_the_results": {"notes": ["By their coarse meshes of k-points, the list's energies can be several meV off.", "The magnetic order is undecided, since the lowest states are too close to rank with confidence. One of them has a net moment of 1.0 μB per formula unit, and the values are for another. Spins are opposed in 2/3 of the Pa–Pa pairs at 8.35 Å and in 2/3 at 9.34 Å. The spins form alternating (012) layers, 6.2 Å apart. With its spins parallel, the net moment is 1.00 μB per formula unit, which counts the spin outside the spheres too. The spins lie 8.4 Å or more apart and hardly couple, so they would be paramagnetic at all but the lowest temperatures.", "This is the lowest state found from five collinear starts. The list's distances and energies, per Pa, are from rougher runs with fewer k-points, on the structure relaxed from parallel spins. With the full k-points, and relaxed only where that promised a gain, this state lies 0.6 meV per Pa below parallel spins. Relaxing this order promised next to no gain, so its structure is the one to which the parallel start relaxed. The list leaves out the state without moments, which lies at +516.", "The ground state's band edges weren't searched for again with spin–orbit coupling, so its gap with that may be too wide."]}}